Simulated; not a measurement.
{"formula": "CsK2Ga9", "space_group": "I-4m2", "property": "band gap", "method": {"name": "HSE06, without phonons or spin–orbit coupling, but for the values that name the coupling", "program": "dft", "known_error": "In our tests on 27 semiconductors to which it gave under 1 eV, HSE06 missed the measured gap by 0.2 eV on average."}, "notes": ["HSE06's band edges were sought on its k-mesh, at points where the ground state's bands lie at or near their edges, and where its own levels pointed to a narrower gap. So a place that symmetry doesn't fix is usually taken from those bands, and is only rough.", "Coordinates of k are in the reciprocal axes of the conventional cell."], "structure": {"cell": {"a": 6.239, "c": 15.131}, "sites": [["Cs", "2a", 0, 0, 0], ["K", "4f", 0, 0.5, 0.1271], ["Ga", "2b", 0, 0, 0.5], ["Ga", "8i", 0.2064, 0, 0.2239], ["Ga", "8i", 0.3047, 0, 0.39]], "relaxed_in": "r²SCAN", "starting_structure": "a calculated one from the Open Quantum Materials Database"}, "values": {"band_gap_eV": 0.39, "gap_type": "indirect", "valence_top_at": "near k = (0.38, 0.12, 0.91)", "conduction_bottom_at": "zone-boundary point k = (0.5, 0.5, 0)", "least_direct_gap_eV": 0.58, "least_direct_gap_at": "near k = (0.41, 0.41, 0)", "band_gap_with_spin_orbit_eV": 0.37}, "ground_state": {"method": "r²SCAN", "program": "dft", "energy_above_hull_meV_per_atom": 10, "band_gap_eV": 0.27, "magnetic_order": "none"}, "notes_on_the_results": {"notes": ["The gap with spin–orbit coupling is HSE06's, less the 0.02 eV that the coupling takes from the gap in r²SCAN on this structure."]}, "run_times": {"this_property": ["HSE06 single point with band energies, 3 runs (12 atoms, 75 k-points): from 26 s (bands at 9 k-points) to 77 s (bands at 10 k-points) on 16 vCPUs, summing to 2.3 min.", "r²SCAN+SOC single point with band energies (12 atoms, 75 k-points, with a search for the band edges over many further k-points): 56 s on 16 vCPUs (Intel Xeon).", "Together these used 52 vCPU-minutes.", "Of these, the runs added for a study of the band edges with spin–orbit coupling (methods run: r²SCAN+SOC) used 15 vCPU-minutes.", "A calculation may also rest on runs that weren't added for it."]}}